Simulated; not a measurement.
{"material": "CuZn(110) on ZrSiO₄(101) (zircon structure)", "family": "metal films on oxides and halides", "design": {"metal": "CuZn(110)", "substrate": "ZrSiO4(101)"}, "interface": "CuZn(110) on ZrSiO₄(101) (zircon structure)", "metal_structure": "caesium chloride", "model": "A clean film on a clean face, at 0 K. It is strained to a common cell with at least six of its atoms to a layer, and never to a smaller one or a multiple of that, even where the two lattices match, so it usually meets the face at many different sites. The work of adhesion is the work to part them, or twice the metal's surface energy if that is less. The contact angle follows from it by the Young–Dupré equation.", "method": "r²SCAN+rVV10 with PAW at 450 eV, in the DFT code. The learned potential PET-MAD searched for the face's reconstruction and the film's placing, and DFT relaxed the lowest that it found, with the ceramic's lower half held and the film's outer layers rigid. There is no dipole correction. Each material's crystal and surface energy, and an insulator's band edges, were calculated once beforehand, and aren't among this design's timed runs.", "check_against_measurements": {"summary": "The work of adhesion was compared with published wetting, mostly read at second hand (Harding 1970, Ogino 1973, Li 1992, Gladkikh 2015, and others). Nearly all is of liquid drops, whose works were divided by 0.78, the median ratio of the liquids' measured tensions to the calculated surface energies. On 46 pairs, changes were 0.73 J/m² off, against 0.84 for predicting none, but changes of substrate alone were no better than predicting none, and Fe, Co and Ni on silica came out about 1 J/m² too low. So the least change is supported only for a change of metal. A single contact angle, fitted to all pairs, does better, at 0.60. Pairs that reacted in the laboratory were left out, though some are allowed here, such as Ti on MgO. The angle was not scored, and the height and the barrier are unchecked. Three pairs that were found later, on Y₂O₃ and BaTiO₃, were missed by 0.4 to 0.6 J/m², and leave those figures nearly as they are. Only 16 of the listed crystals were compared, so the rest are unchecked, as are films of Sb, Bi and compounds.", "properties": {"work of adhesion": {"bar": "missed, with an error in a change of 0.73 J/m² where at most 0.45 was allowed, and 73% of signs right where 80% were needed", "least_change_taken_as_resolved": "0.8 J/m²"}}, "failed": {"a work of adhesion's change between two substrates": "an error in a change of 0.68 J/m², against a bar of 0.45 and 0.60 for predicting no change"}}, "known_limit": "The work to part is the strained film's, while the metal's surface energy is the unstrained one. The contact angle, the cap on the work of adhesion and any interface energy therefore mix the two, and may be biased where the strain changes the film's area by over 5%, as it does in this cell. The size of that bias wasn't calculated.", "warnings": ["The film is perfectly ordered, and none of its elements is let gather at a face. Its contact angle is only formal."], "caution": "Some of these results are doubtful; see the notes after them.", "work_of_adhesion_J_per_m2": 1.1, "work_to_part_J_per_m2": 1.1, "work_to_part_before_sides_relax_J_per_m2": 1.85, "work_to_part_by_PET_MAD_J_per_m2": 1.03, "given_back_as_sides_relax_J_per_m2": {"film": 0.4, "ceramic": 0.35}, "contact_angle_degrees": 108, "metal_surface_energy_J_per_m2": 1.61, "ceramic_surface_energy_mean_of_both_faces_J_per_m2": 1.92, "first_layer_above_highest_ceramic_atom_angstrom": 2.49, "first_layer_to_nearest_ceramic_atom": {"Cu–Zr": {"least_angstrom": 3.03, "mean_angstrom": 3.58, "film_atoms": 8, "film_atoms_near_the_least": 3, "near_means_within_angstrom": 0.35}, "Cu–O": {"least_angstrom": 3.04, "mean_angstrom": 3.41, "film_atoms": 8, "film_atoms_near_the_least": 4, "near_means_within_angstrom": 0.35}, "Cu–Si": {"least_angstrom": 3.83, "mean_angstrom": 4.39, "film_atoms": 8, "film_atoms_near_the_least": 2, "near_means_within_angstrom": 0.35}, "Zn–Zr": {"least_angstrom": 2.97, "mean_angstrom": 3.27, "film_atoms": 8, "film_atoms_near_the_least": 6, "near_means_within_angstrom": 0.35}, "Zn–O": {"least_angstrom": 1.94, "mean_angstrom": 2.83, "film_atoms": 8, "film_atoms_near_the_least": 3, "near_means_within_angstrom": 0.35}, "Zn–Si": {"least_angstrom": 2.73, "mean_angstrom": 3.75, "film_atoms": 8, "film_atoms_near_the_least": 1, "near_means_within_angstrom": 0.35}}, "in_the_top_angstrom_of_a_cell_of_the_bare_face": "4 O, 1 Zr and 1 Si", "area_angstrom2": 88.3, "film_principal_strains": [-0.0155, -0.0609], "angle_as_laid_between_film_shortest_in_plane_bond_and_face_shortest_repeat_degrees": 16.2, "k_mesh": [5, 2, 1], "electron_barrier_with_HSE06_edges_eV": 2.73, "ceramic_HSE06_gap_on_its_mesh_eV": 6.51, "barrier_range_over_the_middle_atoms_eV": 0.89, "barrier_definition": "The bulk's HSE06 conduction edge, lined up on the electrostatic potential at the slab's middle atoms, less the slab's r²SCAN+rVV10 Fermi level. The range is the span of those atoms' line-ups. That span is between single sites of a thin, relaxed slab, and isn't the mean's error. In 173 test designs the innermost atoms alone moved the mean by at most about 0.25 eV.", "bulk_HSE06_and_r2SCAN_edges_seconds_on_16_CPUs": 24, "crystals": ["CuZn is indexed in Pm-3m, with a = 2.906 Å, as DFT relaxed it. It started from the Crystallography Open Database's entry 9008814, which PET-MAD relaxed first."], "structure_relaxed_by_PET_MAD": {"cell_angstrom": [[5.548, 0.0, 0.0], [0.709, 15.924, 0.0], [0.0, 0.0, 27.499]], "elements": ["Zr", "Zr", "Zr", "O", "O", "O", "O", "O", "O", "O", "O", "O", "O", "O", "O", "Si", "Si", "Si", "Si", "Si", "Si", "O", "O", "O", "O", "O", "O", "O", "O", "O", "O", "O", "O", "Zr", "Zr", "Zr", "Zr", "Zr", "Zr", "O", "O", "O", "O", "O", "O", "O", "O", "O", "O", "O", "O", "Si", "Si", "Si", "Si", "Si", "Si", "O", "O", "O", "O", "O", "O", "O", "O", "O", "O", "O", "O", "Zr", "Zr", "Zr", "Zn", "Zn", "Zn", "Zn", "Zn", "Zn", "Zn", "Zn", "Cu", "Cu", "Cu", "Cu", "Cu", "Cu", "Cu", "Cu", "Zn", "Zn", "Zn", "Zn", "Zn", "Zn", "Zn", "Zn", "Cu", "Cu", "Cu", "Cu", "Cu", "Cu", "Cu", "Cu", "Zn", "Zn", "Zn", "Zn", "Zn", "Zn", "Zn", "Zn", "Cu", "Cu", "Cu", "Cu", "Cu", "Cu", "Cu", "Cu", "Zn", "Zn", "Zn", "Zn", "Zn", "Zn", "Zn", "Zn", "Cu", "Cu", "Cu", "Cu", "Cu", "Cu", "Cu", "Cu"], "positions_angstrom": [[0.808, 1.458, 5.588], [4.743, 6.766, 5.588], [3.13, 12.074, 5.588], [1.8, 3.21, 5.5], [5.735, 8.518, 5.5], [4.122, 13.826, 5.5], [3.356, 5.307, 5.5], [1.743, 10.615, 5.5], [5.678, 15.923, 5.5], [4.733, 2.661, 5.89], [3.12, 7.969, 5.89], [1.507, 13.277, 5.89], [2.374, 0.297, 6.271], [0.762, 5.605, 6.271], [4.696, 10.913, 6.271], [2.102, 4.612, 6.243], [0.489, 9.92, 6.243], [4.424, 15.228, 6.243], [4.793, 2.616, 7.475], [3.18, 7.924, 7.475], [1.567, 13.232, 7.475], [0.576, 1.629, 7.636], [4.51, 6.937, 7.636], [2.898, 12.245, 7.636], [2.226, 4.519, 7.909], [0.613, 9.827, 7.909], [4.548, 15.135, 7.909], [3.516, 2.037, 8.271], [1.903, 7.345, 8.271], [5.838, 12.653, 8.271], [4.976, 4.005, 8.271], [3.363, 9.313, 8.271], [1.75, 14.621, 8.271], [2.096, 0.502, 8.592], [0.483, 5.81, 8.592], [4.418, 11.118, 8.592], [3.21, 3.787, 9.65], [1.577, 9.107, 9.642], [5.522, 14.422, 9.649], [0.318, 0.286, 10.049], [4.259, 5.611, 10.045], [2.63, 10.901, 10.05], [1.799, 2.247, 10.032], [5.712, 7.586, 10.044], [4.116, 12.861, 10.061], [1.504, 5.066, 10.323], [5.406, 10.396, 10.365], [3.778, 15.637, 10.343], [4.716, 2.698, 10.672], [3.076, 8.017, 10.702], [1.486, 13.306, 10.73], [0.479, 1.715, 10.81], [4.384, 7.038, 10.785], [2.791, 12.318, 10.811], [1.628, 4.956, 11.95], [5.496, 10.295, 11.998], [3.923, 15.613, 11.979], [2.939, 4.01, 12.053], [1.232, 9.283, 12.068], [5.251, 14.638, 12.048], [0.554, 1.692, 12.41], [4.454, 7.007, 12.41], [2.872, 12.246, 12.428], [0.283, 4.418, 12.68], [4.161, 9.741, 12.749], [2.71, 14.934, 12.816], [3.439, 1.114, 12.655], [1.78, 6.407, 12.69], [5.808, 11.668, 12.82], [4.457, 2.804, 12.839], [2.752, 8.206, 12.869], [1.205, 13.562, 12.868], [6.274, 19.133, 15.672], [6.164, 15.095, 15.559], [6.067, 11.24, 14.926], [6.222, 22.045, 13.791], [9.076, 19.24, 15.601], [8.845, 15.113, 14.958], [8.918, 11.305, 14.062], [9.307, 23.265, 15.733], [7.675, 21.285, 15.802], [7.649, 17.127, 15.754], [7.594, 13.058, 15.71], [7.569, 9.418, 15.503], [5.049, 21.252, 15.794], [4.768, 17.109, 15.668], [4.686, 13.163, 15.665], [5.78, 7.564, 15.783], [6.388, 21.085, 17.889], [6.203, 16.963, 17.793], [5.997, 12.942, 17.849], [5.709, 9.326, 17.661], [9.143, 21.111, 17.812], [8.998, 17.01, 17.831], [8.917, 12.808, 17.855], [8.635, 9.244, 17.876], [7.685, 19.037, 17.789], [7.578, 14.914, 17.736], [7.295, 11.094, 17.232], [7.823, 23.188, 17.855], [4.915, 19.057, 17.857], [4.697, 14.952, 17.695], [4.11, 10.856, 16.341], [5.099, 23.124, 17.862], [6.298, 19.042, 19.944], [6.12, 15.061, 19.944], [5.943, 11.08, 19.944], [6.475, 23.023, 19.944], [9.071, 19.042, 19.944], [8.894, 15.061, 19.944], [8.717, 11.08, 19.944], [9.249, 23.023, 19.944], [7.773, 21.032, 19.944], [7.596, 17.051, 19.944], [7.419, 13.07, 19.944], [7.241, 9.089, 19.944], [4.999, 21.032, 19.944], [4.822, 17.051, 19.944], [4.645, 13.07, 19.944], [4.468, 9.089, 19.944], [6.386, 21.032, 21.999], [6.209, 17.051, 21.999], [6.032, 13.07, 21.999], [5.854, 9.089, 21.999], [9.16, 21.032, 21.999], [8.983, 17.051, 21.999], [8.806, 13.07, 21.999], [8.628, 9.089, 21.999], [7.684, 19.042, 21.999], [7.507, 15.061, 21.999], [7.33, 11.08, 21.999], [7.862, 23.023, 21.999], [4.911, 19.042, 21.999], [4.734, 15.061, 21.999], [4.556, 11.08, 21.999], [5.088, 23.023, 21.999]]}, "structure_relaxed_by_DFT": {"cell_angstrom": [[5.548, 0.0, 0.0], [0.709, 15.924, 0.0], [0.0, 0.0, 27.499]], "elements": ["Zr", "Zr", "Zr", "O", "O", "O", "O", "O", "O", "O", "O", "O", "O", "O", "O", "Si", "Si", "Si", "Si", "Si", "Si", "O", "O", "O", "O", "O", "O", "O", "O", "O", "O", "O", "O", "Zr", "Zr", "Zr", "Zr", "Zr", "Zr", "O", "O", "O", "O", "O", "O", "O", "O", "O", "O", "O", "O", "Si", "Si", "Si", "Si", "Si", "Si", "O", "O", "O", "O", "O", "O", "O", "O", "O", "O", "O", "O", "Zr", "Zr", "Zr", "Zn", "Zn", "Zn", "Zn", "Zn", "Zn", "Zn", "Zn", "Cu", "Cu", "Cu", "Cu", "Cu", "Cu", "Cu", "Cu", "Zn", "Zn", "Zn", "Zn", "Zn", "Zn", "Zn", "Zn", "Cu", "Cu", "Cu", "Cu", "Cu", "Cu", "Cu", "Cu", "Zn", "Zn", "Zn", "Zn", "Zn", "Zn", "Zn", "Zn", "Cu", "Cu", "Cu", "Cu", "Cu", "Cu", "Cu", "Cu", "Zn", "Zn", "Zn", "Zn", "Zn", "Zn", "Zn", "Zn", "Cu", "Cu", "Cu", "Cu", "Cu", "Cu", "Cu", "Cu"], "positions_angstrom": [[0.808, 1.458, 5.588], [4.743, 6.766, 5.588], [3.13, 12.074, 5.588], [1.8, 3.21, 5.5], [5.735, 8.518, 5.5], [4.122, 13.826, 5.5], [3.356, 5.307, 5.5], [1.743, 10.615, 5.5], [5.678, 15.923, 5.5], [4.733, 2.661, 5.89], [3.12, 7.969, 5.89], [1.507, 13.277, 5.89], [2.374, 0.297, 6.271], [0.762, 5.605, 6.271], [4.696, 10.913, 6.271], [2.102, 4.612, 6.243], [0.489, 9.92, 6.243], [4.424, 15.228, 6.243], [4.793, 2.616, 7.475], [3.18, 7.924, 7.475], [1.567, 13.232, 7.475], [0.576, 1.629, 7.636], [4.51, 6.937, 7.636], [2.898, 12.245, 7.636], [2.226, 4.519, 7.909], [0.613, 9.827, 7.909], [4.548, 15.135, 7.909], [3.516, 2.037, 8.271], [1.903, 7.345, 8.271], [5.838, 12.653, 8.271], [4.976, 4.005, 8.271], [3.363, 9.313, 8.271], [1.75, 14.621, 8.271], [2.096, 0.502, 8.592], [0.483, 5.81, 8.592], [4.418, 11.118, 8.592], [3.215, 3.779, 9.655], [1.576, 9.103, 9.649], [5.52, 14.413, 9.664], [0.329, 0.284, 10.027], [4.256, 5.611, 10.02], [2.627, 10.897, 10.033], [1.796, 2.244, 10.008], [5.705, 7.574, 10.014], [4.099, 12.854, 10.033], [1.5, 5.054, 10.294], [5.389, 10.376, 10.329], [3.789, 15.658, 10.318], [4.717, 2.683, 10.643], [3.07, 8.014, 10.681], [1.47, 13.289, 10.7], [0.48, 1.71, 10.79], [4.375, 7.039, 10.765], [2.776, 12.316, 10.8], [1.629, 4.945, 11.925], [5.486, 10.289, 11.967], [3.9, 15.595, 11.967], [2.944, 3.995, 11.998], [1.23, 9.272, 12.009], [5.227, 14.615, 11.996], [0.564, 1.683, 12.393], [4.458, 7.003, 12.384], [2.87, 12.235, 12.414], [0.28, 4.41, 12.644], [4.152, 9.719, 12.708], [2.638, 14.93, 12.711], [3.442, 1.097, 12.644], [1.786, 6.41, 12.632], [5.788, 11.684, 12.723], [4.467, 2.772, 12.833], [2.749, 8.21, 12.869], [1.205, 13.565, 12.86], [6.264, 19.275, 15.647], [6.18, 15.113, 15.533], [5.999, 11.229, 14.878], [6.229, 22.051, 13.752], [9.068, 19.329, 15.568], [8.86, 15.15, 15.366], [8.814, 11.265, 14.07], [9.257, 23.37, 15.726], [7.68, 21.406, 15.708], [7.59, 17.249, 15.611], [7.592, 12.937, 15.707], [7.524, 9.571, 15.586], [5.024, 21.389, 15.721], [4.82, 17.217, 15.607], [4.698, 13.167, 15.555], [5.745, 7.666, 15.677], [6.39, 21.053, 17.784], [6.217, 17.009, 17.71], [5.977, 12.944, 17.726], [5.71, 9.383, 17.549], [9.132, 21.13, 17.713], [8.989, 17.013, 17.693], [8.938, 12.931, 17.779], [8.689, 9.16, 17.78], [7.704, 19.038, 17.723], [7.538, 14.947, 17.679], [7.385, 11.098, 17.678], [7.77, 23.191, 17.766], [4.89, 19.061, 17.784], [4.743, 14.999, 17.657], [4.033, 10.942, 16.342], [5.146, 23.101, 17.791], [6.306, 19.028, 19.84], [6.129, 15.047, 19.84], [5.952, 11.066, 19.84], [6.483, 23.009, 19.84], [9.08, 19.028, 19.84], [8.903, 15.047, 19.84], [8.725, 11.066, 19.84], [9.257, 23.009, 19.84], [7.782, 21.018, 19.84], [7.604, 17.037, 19.84], [7.427, 13.056, 19.84], [7.25, 9.075, 19.84], [5.008, 21.018, 19.84], [4.831, 17.037, 19.84], [4.653, 13.056, 19.84], [4.476, 9.075, 19.84], [6.395, 21.018, 21.895], [6.218, 17.037, 21.895], [6.04, 13.056, 21.895], [5.863, 9.075, 21.895], [9.169, 21.018, 21.895], [8.991, 17.037, 21.895], [8.814, 13.056, 21.895], [8.637, 9.075, 21.895], [7.693, 19.028, 21.895], [7.516, 15.047, 21.895], [7.339, 11.066, 21.895], [7.87, 23.009, 21.895], [4.919, 19.028, 21.895], [4.742, 15.047, 21.895], [4.565, 11.066, 21.895], [5.097, 23.009, 21.895]]}, "notes_on_the_results": {"warnings": ["The first layer's atoms have moved sideways against one another by 0.6 Å in rms, so that layer has turned or rearranged under the rest of the film, and the results are for that structure. In PET-MAD this placing takes 1.03 J/m² to part, against a median of 1.00 for all 16.", "The first layer has been pulled out of shape. For 1 of its 8 Zn, the nearest atom of the film's other layers is 4.16 Å away, against 2.48 Å as it was laid. Parting the film just behind that layer wasn't calculated.", "Relaxed from where they part, the two sides would give 1.33 J/m². The work to part is less, since a side lies lower when it's relaxed as it was first made.", "In every placing that PET-MAD tried, some atom left its layer, so this interface is not abrupt."]}, "run_times": ["search of a film's placings with PET-MAD (136 atoms): 280 s on 16 vCPUs (AMD EPYC).", "r²SCAN+rVV10 relaxation of a slab, 5 runs (64 to 136 atoms): 68 to 1,216 s each on 16 vCPUs (AMD EPYC, Intel Xeon).", "r²SCAN+rVV10 levels of a slab (136 atoms): 129 s on 16 vCPUs (AMD EPYC)."]}